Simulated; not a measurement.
{"formula": "Ba3SnAs4", "space_group": "Pnma", "property": "band gap", "method": {"name": "HSE06, without phonons or spin–orbit coupling, but for the values that name the coupling", "program": "dft", "known_error": "In our tests on 150 semiconductors to which it gave 1 to 4 eV, HSE06 missed the measured gap by 0.3 eV on average, and was up to about 1 eV too narrow in ionic ones."}, "notes": ["HSE06's band edges were sought on its k-mesh, at points where the ground state's bands lie at or near their edges, and where its own levels pointed to a narrower gap. So a place that symmetry doesn't fix is usually taken from those bands, and is only rough.", "The change that spin–orbit coupling makes to the gap is from HSE06 made self-consistent with it.", "Coordinates of k are in the reciprocal axes of the conventional cell."], "values": {"band_gap_eV": 1.08, "gap_type": "indirect", "valence_top_at": "near k = (0.41, 0, 0)", "conduction_bottom_at": "near k = (0, 0, 0.42)", "least_direct_gap_eV": 1.21, "least_direct_gap_at": "near k = (0.35, 0, 0)", "band_gap_with_spin_orbit_eV": 1.06, "least_direct_gap_with_spin_orbit_eV": 1.18}, "structure": {"cell": {"a": 8.836, "b": 11.198, "c": 10.265}, "sites": [["Ba", "4c", 0.1584, 0.25, 0.0955], ["Ba", "8d", 0.0454, 0.5517, 0.3137], ["Sn", "4c", 0.2704, 0.25, 0.548], ["As", "4c", 0.0277, 0.25, 0.4066], ["As", "4c", 0.1928, 0.25, 0.7883], ["As", "8d", 0.1271, 0.5361, 0.9664]], "relaxed_in": "r²SCAN+rVV10", "starting_structure": "a calculated one from the Alexandria database"}, "ground_state": {"method": "r²SCAN+rVV10", "program": "dft", "energy_above_hull_meV_per_atom": 28, "band_gap_eV": 0.79, "band_gap_with_spin_orbit_eV": 0.78, "magnetic_order": "none"}, "run_times": {"this_property": ["HSE06 single point with band energies, 2 runs (32 atoms, 4 k-points): 37 s (bands at 3 k-points) and 47 s (bands at 7 k-points) on 32 vCPUs (Intel Xeon).", "HSE06+SOC single point with band energies (32 atoms, 4 k-points, bands at 3 k-points): 5.0 min on 32 vCPUs (Intel Xeon).", "Together these used 3.4 vCPU-hours."]}}